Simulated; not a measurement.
{"formula": "SmRh2B2C", "space_group": "I4/mmm", "property": "electric field gradients and quadrupole couplings", "method": {"name": "r²SCAN", "program": "our DFT code", "known_error": "In our tests on 74 crystals, 83 quadrupole couplings of various elements lay typically 10% from the measured ones, and within 25% four times in five, though small ones can be far off."}, "notes": ["The gradients are for atoms at rest. Vzz is the tensor's principal value of largest size. A coupling is the size of eQVzz/h, for the isotope's tabulated quadrupole moment Q (Stone, IAEA, INDC(NDS)-0833, 2021).", "In our tests on five metals of lanthanides with 4f in the core, each relaxed in both codes, our DFT code's and VASP's gradients at atoms other than the lanthanide and Pt differed by up to a quarter, and small ones and their asymmetries by more.", "Any hyperfine field from the 4f moments of Sm is left out.", "The remaining notes are on the crystal's structure and ground state.", "Sm is calculated as trivalent, with its 4f electrons held in the core, so their moment and levels are left out. Its PAW file is pslibrary's, regenerated with an added f projector that was set by agreement with VASP."], "caution": "Some of these results are doubtful; see the notes after them.", "structure": {"cell": {"a": 3.815, "c": 10.283}, "sites": [["Sm", "2a", 0, 0, 0], ["Rh", "4d", 0, 0.5, 0.25], ["B", "4e", 0, 0, 0.3545], ["C", "2b", 0, 0, 0.5]], "relaxed_in": "r²SCAN", "starting_structure": "a calculated one from the Materials Project"}, "values": {"sites": {"Sm": {"Vzz_1e21_V_per_m2": null}, "Rh": {"Vzz_1e21_V_per_m2": 12.9, "asymmetry": 0.0}, "B": {"Vzz_1e21_V_per_m2": -1.48, "asymmetry": 0.0, "Vzz_axis": "along c (towards a neighbouring C)", "isotope": "11B", "quadrupole_coupling_size_MHz": 1.46, "highest_NQR_line_MHz": 0.729}, "C": {"Vzz_1e21_V_per_m2": -2.8, "asymmetry": 0.0}}}, "ground_state": {"method": "r²SCAN", "program": "our DFT code", "energy_above_hull_meV_per_atom": 0, "magnetic_order_without_4f_moments": "none"}, "notes_on_the_results": {"notes": ["In 10²¹ V/m², Vzz comes out as +1.01 (asymmetry 0.00) at Sm. That isn't given as a value, since the 4f electrons are frozen as a round shell, which leaves out their own gradient.", "By Löwdin's projections, B's p orbital along the axis of Vzz holds 0.93 electrons, and the two across it 0.80 each on average. These counts move charge from anions to cations, so they compare only between sites with like neighbours, and to about 0.03 electron. In our tests an imbalance of under 0.2 electron followed the gradient poorly.", "At Rh and C, a coarser mesh of k-points may change the gradient by up to a quarter, or by 0.04 × 10²¹ V/m² where it is small."]}, "run_times": {"this_property": ["Our DFT code, r²SCAN single point with electric field gradients (6 atoms, 5,400 k-points): 9 s on 16 vCPUs (AMD EPYC).", "Our DFT code, r²SCAN single point with electric field gradients (6 atoms, 3,087 k-points): 17 s on 4 vCPUs (AMD EPYC).", "Our DFT code, r²SCAN single point (6 atoms, 1,200 k-points): 13 s on 4 vCPUs (Intel Xeon).", "Together these used 4.4 vCPU-minutes."]}}